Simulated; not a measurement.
{"formula": "Ba2Sr3Ge3Si4", "space_group": "P-62m", "property": "orbital make-up of the electronic states", "method": {"name": "r²SCAN, with Löwdin's projections of the states", "program": "our DFT code", "known_error": "In our tests on 61 crystals, our DFT code and VASP agreed within 0.05 eV on a centre and 1 point on a share nine times in ten, but another choice of orbitals often changes a share by 10 to 60% of itself, and typically moves a centre by 0.1 eV, or by 0.3 for an early metal's d and 0.7 for a metal's p."}, "notes": ["Our DFT code projects the states on free atoms' orbitals, made orthogonal by Löwdin's method, and our own script averages over energy, so counts and shares are approximate.", "A shell's centre is the mean energy of the middle 80% of its filled states, over all its element's atoms, and its marks are the means around their 10% and 90% points. Its count includes its share of the bonds, so a formally empty shell has one too.", "Energies are from the Fermi level, and states are counted down to −17 eV. A shell may have gaps between its marks, so its centre is a mean and needn't be a level. Weight in a distant band can pull a mark far out, and the centre too.", "Densities of states are of both spins, and are converged to about 5%, except beside narrow peaks and in dips. Those at the Fermi level are averaged over about 0.1 eV, so beside a steep edge they take in its tail.", "The rest of the states lies in shells that aren't named, such as most elements' outer s, or in no orbital, as between the atoms. Most metals' empty p shells aren't projected on, so their neighbours' counts and shares take in part of that weight.", "The empty d shells of Ba and Sr are projected on for the shares, and not for the counts.", "The d shells of Ba and Sr are wide enough to take in part of the neighbours' states, so their weight at the Fermi level can be too high.", "These states are calculated without spin–orbit coupling, which would split Ba 5p."], "values": {"filled_shells": {"Ba 5p": {"electrons_per_atom": 6.0, "centre_eV": -13.88, "lower_mark_eV": -14.0, "upper_mark_eV": -13.4}, "Ge 4s": {"electrons_per_atom": 1.6, "centre_eV": -8.33, "lower_mark_eV": -10.3, "upper_mark_eV": -4.0}, "Ge 4p": {"electrons_per_atom": 3.5, "centre_eV": -2.27, "lower_mark_eV": -5.8, "upper_mark_eV": -0.5}, "Si 3p": {"electrons_per_atom": 3.3, "centre_eV": -3.1, "lower_mark_eV": -7.9, "upper_mark_eV": -0.9}}, "states_at_the_fermi_level_per_eV_per_atom": 0.24, "mean_states_per_eV_per_atom_in_ranges_from_the_fermi_level": {"−1.5 to 0 eV": 0.41, "−0.3 to 0 eV": 0.33, "0 to 0.3 eV": 0.32, "0 to 1.5 eV": 0.38}, "shares_at_the_fermi_level_percent": {"Sr 4d": 26, "Ge 4p": 23, "Ba 5d": 18, "Si 3p": 13, "Ge 4s": 1, "the rest": 19}, "states_at_the_fermi_level_per_eV_per_atom_of_its_element": {"Ba 5d": 0.27, "Sr 4d": 0.25, "Ge 4s": 0.008, "Ge 4p": 0.22, "Si 3p": 0.093}}, "structure": {"cell": {"a": 9.454, "c": 4.216}, "sites": [["Ba", "2c", "1/3", "2/3", 0], ["Sr", "3g", 0.2562, 0, 0.5], ["Ge", "3g", 0.5961, 0, 0.5], ["Si", "1a", 0, 0, 0], ["Si", "3f", 0.744, 0, 0]], "relaxed_in": "r²SCAN", "starting_structure": "a calculated one, made by putting other elements into a structure from the Materials Project or the Crystallography Open Database and relaxing it with the learned potential PET-OMat"}, "ground_state": {"method": "r²SCAN", "program": "our DFT code", "energy_above_hull_meV_per_atom": 2, "magnetic_order": "none"}, "notes_on_the_results": {"notes": ["Within 1.5 eV of the Fermi level the density of states, per eV and atom and averaged over about 0.1 eV, is highest (0.69) at −0.55 eV. It stays above half of that from −0.88 to −0.18 eV. Within 1.5 eV of the Fermi level it is lowest (0.23) at +0.80 eV."]}, "run_times": {"this_property": ["Our DFT code, r²SCAN single point with density of states, 2 runs (12 atoms, 225 k-points, 1,024-point k-mesh for the density of states): 33 s each on 16 vCPUs (AMD EPYC).", "Of these, the runs added for the analysis of the shells (methods run: r²SCAN) used 8.8 vCPU-minutes.", "Of these, the runs added for the analysis of the Fermi level (methods run: r²SCAN) used 8.8 vCPU-minutes.", "A calculation may also rest on runs that weren't added for it."]}}